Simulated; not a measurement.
{"fragment": "CO", "formula": "CO", "face": "ZrSi₂(021)", "about": "Part of a network of reactions for the thermal atomic layer deposition of ZrSi2 on itself. The slab was cut from the crystal at rev-vdW-DF2's lattice (a = 3.698, b = 14.789, c = 3.674 Å), and is 8.9 Å thick, with its lowest 56% of atoms held and Si outermost. In rev-vdW-DF2 it had the lowest surface energy, by only 2.8%, of 36 endings of 9 low-index faces that aren't polar, each in its smallest cell, at chemical potentials midway between those of the film's equilibria with its two neighbouring solids. In rev-vdW-DF2's tests of this slab with Cl, CO and an adatom, a finer k-mesh than the energies' moved an energy of adsorption by up to 0.02 eV (1.3%), a wider cell (where the site was the same) by 0.03 eV (2.3%), and more held layers by 0.10 eV (7.1%), where the percentages are of those energies' mean size. By rev-vdW-DF2's static energies this ending would take up more Si even at the film's Si-poor limit, so a lone fragment here binds to a face that would probably be partly covered.", "method": "Plane-wave PAW DFT. rev-vdW-DF2 made the structures and vibrations, from starts that learned potentials proposed, and r²SCAN+rVV10, optB88-vdW and RPBE are single points on those structures. optB88-vdW is close kin to rev-vdW-DF2, so their agreement shows little, and RPBE has no dispersion, so it binds large fragments too weakly. A star marks what is adsorbed. Each fragment is alone in its cell on a clean face, where a film that grows is crowded and rough. Energies are electronic, with no zero-point energy unless they say so. The slab is Zr18Si36, with its lowest 30 atoms held, in a cell of 0.92 nm² by 25 Å, with a dipole correction. Its k-mesh is 2×2 shifted for structures and 3×3 for energies, which are extrapolated from a Gaussian smearing of 0.2 eV. Each energy had a search for lower electronic states. rev-vdW-DF2's also tested for a magnet, and the other methods have spin only where it found one. Free molecules and solids were relaxed in rev-vdW-DF2 too, in cells and meshes of their own, and each method has one cutoff for them and the slab. Atoms count as bonded within 1.22 times the sum of their covalent radii plus 0.1 Å, and hollows of different stacking aren't told apart. Wavenumbers are with the slab held still, so by the reduced mass the stretch of a bond to one of its atoms is too low, by up to about half where that atom is much the lighter.", "search": "The learned potential PET-MAD relaxed 40 starts, which were made by docking it at random sites. It then tried 16 changes to the lowest. Another learned potential relaxed 48 more starts. DFT relaxed 5 of the proposed structures.", "known_errors": ["Against 9 binding energies of H, O and small molecules on Ru, Rh and Ir, derived from measurements, the mean absolute error was 0.33 eV (29% of the mean size) in rev-vdW-DF2, 0.49 (43%) in r²SCAN+rVV10, 0.33 (29%) in optB88-vdW and 0.29 (25%) in RPBE. In rev-vdW-DF2, all of them were too strong. RPBE's error is mostly that of NH₃ and two alkanes, which it binds too weakly or not at all. In rev-vdW-DF2, 7 differences between them of over 0.2 eV (0.61 on average) were 25% off, and 100% had the right sign. So rev-vdW-DF2 missed our pass mark (0.2 eV and 25%, with differences under 50% off and 85% right in sign). Trends between faces are barely tested. No measured case had a halogen, a precursor or a large ligand, or was on Mo or a compound.", "A random 75 early fragments were searched again, about three times as hard and from another seed. In rev-vdW-DF2 that found a state over 0.1 eV lower (3% of a mean formation energy) in 6 of them, by at most 0.8 eV. The larger ones among them had had about 50 to 65 starts on PET-MAD, where later ones have 112."], "adsorption_energy_eV": {"reaction": "CO(g) → CO*", "rev-vdW-DF2": -1.13, "r²SCAN+rVV10": -1.13, "optB88-vdW": -1.12, "RPBE": -0.7, "range": "0.43 eV, 42% of their mean size (0.01 eV without RPBE)", "signs": "agree"}, "formation_energy_eV": {"reaction": "CH4(g) + H2O(g) → CO* + 3 H2(g)", "rev-vdW-DF2": 1.62, "r²SCAN+rVV10": 1.94, "optB88-vdW": 1.52, "RPBE": 2.02, "range": "0.50 eV, 28% of their mean size (0.42 eV without RPBE)", "signs": "agree"}, "desorption": {"about": "Whole, by detailed balance with an ideal gas, assuming that every collision sticks with no barrier, on 15 sites a nm². It may react sooner. The adsorbate's atoms vibrate harmonically on a rigid slab, with imaginary modes and those under 50 cm⁻¹ raised to that, which understates the entropy of what is loosely bound.", "°C": [200, 300, 400], "rev-vdW-DF2_zero_point_change_on_adsorbing_eV": 0.06, "free_energy_of_adsorption_at_10_Pa_eV": {"rev-vdW-DF2": [0.01, 0.24, 0.46], "r²SCAN+rVV10": [0.01, 0.24, 0.46], "optB88-vdW": [0.02, 0.25, 0.47], "RPBE": [0.44, 0.67, 0.89]}, "log10_rate_constant_per_s": {"rev-vdW-DF2": [4.3, 6.2, 7.6], "r²SCAN+rVV10": [4.3, 6.2, 7.6], "optB88-vdW": [4.4, 6.3, 7.7], "RPBE": [8.9, 10.0, 10.8], "range": [4.6, 3.8, 3.2], "range_without_RPBE": [0.1, 0.1, 0.1]}}, "in_rev-vdW-DF2": {"bonded": "C to 1 Zr", "bonds_to_the_slab_Å": {"C1–Zr(s)": [2.26]}, "own_bonds_Å": {"C1–O2": 1.15}, "bader_charge_e": -0.35, "bader_charges_e": {"C1": 0.76, "O2": -1.11}, "work_function_eV": {"clean": 4.95, "with_it": 5.08}, "d_band_centre_of_the_bonded_atoms_when_clean_eV": 1.29, "largest_move_of_a_slab_atom_Å": 0.12, "wavenumbers_cm-1": "67 69 299 359 372 1959", "poses_and_their_eV_above_it_on_the_structures_mesh": [["C to 1 Zr", 0.0], ["C to 1 Zr", 0.06], ["C to 2 Si and 2 Zr; O to 1 Si and 1 Zr", 0.35], ["C to 2 Si and 2 Zr; O to 1 Si and 1 Zr", 0.49]], "structure_Å": "C1 0.00 0.00 1.07; O2 -0.11 0.07 2.22; Zr(s) 0.21 -0.14 -1.17"}, "run_times": ["a search for a fragment's poses with the learned potential PET-MAD (56 atoms): 78 s on 16 vCPUs (AMD EPYC).", "relaxations with a learned potential, and not DFT (56 atoms): 7 s on one shared H100.", "rev-vdW-DF2 relaxation of a slab, 6 runs (54 to 56 atoms): 18 to 151 s each on 16 vCPUs (AMD EPYC, Intel Xeon).", "rev-vdW-DF2 single point on a slab, with a search for lower electronic states, 3 runs (54 to 56 atoms): 11 to 141 s each on 16 vCPUs (AMD EPYC, Intel Xeon).", "r²SCAN+rVV10 single point on a slab, with a search for lower electronic states, 2 runs (54 to 56 atoms): 83 to 105 s each on 16 vCPUs (Intel Xeon).", "optB88-vdW single point on a slab, with a search for lower electronic states, 2 runs (54 to 56 atoms): 28 to 50 s each on 16 vCPUs (Intel Xeon).", "RPBE single point on a slab, with a search for lower electronic states, 2 runs (54 to 56 atoms): 16 to 19 s each on 16 vCPUs (AMD EPYC).", "rev-vdW-DF2 force constants of an adsorbate by finite differences in the DFT code (56 atoms): 95 s on 16 vCPUs (AMD EPYC)."]}